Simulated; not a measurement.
{"formula": "Pd5TlSb", "space_group": "P4/mmm", "property": "Bader charges", "method": {"name": "r²SCAN, with Bader's analysis of the density", "program": "our DFT code", "known_error": "In our tests on over 100 crystals, our DFT code's and VASP's mean charges of an element differed by 0.01 e in the median, and by about 0.3 e at most, in perchlorates, where our DFT code's match a calculation with all the electrons."}, "notes": ["A Bader charge is not an oxidation state: in a salt it's usually smaller, and in an alloy it also counts how the atoms share the space.", "Our own script averages the atoms' charges, and gives any maximum of the density on a bond between two like atoms of a non-metal or metalloid to those atoms.", "Electrons between the atoms, as in an electride, count as an atom's unless the density has a maximum there.", "The values leave out spin–orbit coupling."], "values": {"mean_charges_e": {"Pd": -0.21, "Tl": 0.44, "Sb": 0.62}, "mean_basin_volumes_Å3": {"Pd": 17.5, "Tl": 17.7, "Sb": 18.1}}, "structure": {"cell": {"a": 4.097, "c": 7.354}, "sites": [["Pd", "1a", 0, 0, 0], ["Pd", "4i", 0, 0.5, 0.274], ["Tl", "1c", 0.5, 0.5, 0], ["Sb", "1b", 0, 0, 0.5]], "relaxed_in": "r²SCAN", "starting_structure": "a calculated one from the Open Quantum Materials Database"}, "ground_state": {"method": "r²SCAN", "program": "our DFT code", "energy_above_hull_meV_per_atom": 0, "magnetic_order": "none"}, "run_times": {"this_property": ["Our DFT code, r²SCAN single point with Bader charges (7 atoms, 720 k-points): 25 s on 4 vCPUs (Intel Xeon)."]}}